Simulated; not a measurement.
{"formula": "TiSe3", "space_group": "P2_1/m", "property": "surface energy and band edges", "of": {"face": "(1 0 0)", "termination": "Se, with Se at 0.65 Å and Ti at 0.91 Å beneath it as cut"}, "method": {"name": "r²SCAN+rVV10 on a slab, with HSE06 for the band edges that are marked so", "program": "dft", "known_error": "In our tests on ten faces, ionisation energies were on average 0.4 eV off in HSE06 and 0.8 in r²SCAN, and up to 1.1 and 1.7 too low (MgO), and seven faces' affinities 0.3 and 0.4 eV off on average, and up to 0.9 and 1.2; the surface energy is untested."}, "notes": ["Layers, chains or molecules can stay where the learned potential left them, with forces under the limit, so the outer atoms' moves are unsure.", "The cut breaks 6.1 Ti–Se (2.83 Å) bonds per nm², for the two new faces together.", "The slab is bare and stoichiometric. A learned potential (PET-OMat) chose its cut and starting positions, from which r²SCAN+rVV10 relaxed it, with its middle held. A reconstruction may have been missed."], "caution": "The crystal's structure or ground state is in some doubt; see the notes after the results.", "values": {"surface_energy_J_per_m2": 0.29, "ionisation_energy_eV": 4.8, "electron_affinity_eV": 4.62, "ionisation_energy_hse06_eV": 4.91, "electron_affinity_hse06_eV": 4.4, "gap_at_face_eV": 0.18, "tensile_surface_stress_averaged_over_directions_N_per_m": -0.1, "outer_atoms_move_out_from_slab_middle_A": {"Se": 0.12}}, "structure": {"cell": {"a": 5.328, "b": 3.551, "c": 9.28, "beta": 97.81}, "sites": [["Ti", "2e", 0.2144, 0.25, 0.3443], ["Se", "2e", 0.0465, 0.25, 0.8203], ["Se", "2e", 0.6132, 0.25, 0.8277], ["Se", "2e", 0.7371, 0.25, 0.4504]], "relaxed_in": "r²SCAN+rVV10", "starting_structure": "a calculated one from the Alexandria database", "slab": {"atoms": 32, "thickness_A": 21.1, "surface_cell": {"a": 3.55, "b": 9.28, "gamma": 90.0}}}, "ground_state": {"method": "r²SCAN+rVV10", "program": "dft", "energy_above_hull_meV_per_atom": 11, "magnetic_order": "none"}, "notes_on_the_results": {"notes": ["Another cut of this face gives 0.31 J/m².", "The remaining notes are on the crystal's structure and ground state.", "In r²SCAN+rVV10, a gap as narrow as this crystal's is often half the real one, or less."]}, "run_times": {"this_property": ["The learned potential PET-OMat, first guess at the structure, which DFT may not use (8 atoms): 9 s on 4 vCPUs (AMD EPYC).", "The learned potential PET-OMat, screening and relaxations of candidate slabs, 3 runs (at most 128 atoms): from 36 s (1 face) to 2.6 min (14 faces) on 16 vCPUs (Intel Xeon), summing to 3.9 min.", "r²SCAN+rVV10 relaxation in a fixed cell, 8 runs (cell with vacuum): from 13 s (24 atoms, 35 k-points, 2 steps) to 33 s (32 atoms, 21 k-points, 5 steps) on 16 vCPUs (AMD EPYC), summing to 3.4 min.", "r²SCAN+rVV10 single point, 8 runs (cell with vacuum): from 13 s (16 atoms, 48 k-points) to 27 s (32 atoms, 32 k-points) on 16 vCPUs (AMD EPYC), summing to 2.7 min.", "r²SCAN+rVV10 single point, 7 runs: from 14 s (8 atoms, 168 k-points) to 24 s (24 atoms, 10 k-points, cell with vacuum) on 4 vCPUs (AMD EPYC), summing to 2.2 min.", "r²SCAN+rVV10 single point with band energies, 4 runs (cell with vacuum): from 37 s (24 atoms, 48 k-points, bands at 37 k-points) to 44 s (32 atoms, 32 k-points, bands at 23 k-points) on 16 vCPUs (AMD EPYC), summing to 2.7 min.", "r²SCAN+rVV10 single point with band energies, 2 runs (8 atoms, bands at 1 k-point): 9 s (80 k-points) and 11 s (120 k-points) on 4 vCPUs (AMD EPYC).", "HSE06 single point with band energies, 2 runs (8 atoms, 80 k-points): 20 s (bands at 5 k-points) and 31 s (bands at 3 k-points) on 16 vCPUs (AMD EPYC).", "HSE06 single point, 5 runs: from 40 s (8 atoms, 80 k-points) to 15 min (24 atoms, 10 k-points, cell with vacuum) on 16 vCPUs (AMD EPYC), summing to 37 min.", "Together these used 14 vCPU-hours.", "These runs were for 4 cuts of its faces together."]}}